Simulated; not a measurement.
{"formula": "MgCd2Se3", "space_group": "Imm2", "property": "lattice thermal conductivity", "of": {"temperature_K": 300}, "method": {"name": "the phonons' Boltzmann equation with three-phonon, four-phonon and isotope scattering, and wave-like tunnelling between branches, on forces from r²SCAN+rVV10", "program": "The DFT code, phono3py 4.13 and FourPhonon 1.3, with our own scripts for the force constants", "known_error": "In our test of r²SCAN near 300 K on 44 crystals that are bonded in three dimensions, it lay typically 13% above single crystals' measured values and 50% above polycrystals', and one in ten was off by a factor of 2."}, "notes": ["Mg and Cd are ordered here on sites with like surroundings, over which a real sample may mix them at random. The conductivity is the ordered model's. Scattering by disorder is left out, so the disordered alloy's may be several times lower, above all where it mixes unlike masses.", "The conductivity is a mean over directions, for the perfect lattice as it is at 0 K, whether or not that survives to this temperature.", "The force constants were fitted to the forces in 244 randomly displaced supercells, with Born charges found by perturbation theory with r²SCAN.", "The strongest bonds set the cubic forces' share, which says little of a loosely held atom.", "The carriers' medians are weighted by the heat that each mode carries, and that of the free path needn't be the product of the other two. These medians follow whichever modes still carry the heat, so more scattering can raise them.", "Branches are counted from the lowest at each wavevector.", "The phonons' mesh has 2,210 wavevectors, and a listed mode's share of the heat is that of all its equivalent wavevectors together. The modes nearest Γ also stand for the longer waves that the mesh misses, so their shares, and those of the lowest frequencies, depend on the mesh. The four-phonon rates are sampled at random, so the lifetime and share of a mode that is scattered mostly that way can be far off.", "Tunnelling between branches is in the conductivity, and is left out of the shares of the heat and of the medians.", "The grains' walls are taken to scatter every phonon. The values by axis within one grain have the bulk crystal's tunnelling.", "An element's sites are numbered in the order in which the structure lists them.", "Wavevectors q are in the reciprocal axes of the conventional cell. After ≡ comes the shortest equivalent one.", "The remaining notes are on the crystal's structure and ground state.", "The gap in r²SCAN+rVV10 is typically 20 to 30% too narrow, by our tests."], "values": {"conductivity_W_per_m_K": 5.0, "conductivity_by_axis_W_per_m_K": {"a": 5.6, "b": 4.2, "c": 5.0}, "isotopically_pure_conductivity_W_per_m_K": 5.1, "conductivity_in_100_nm_grains_W_per_m_K": 2.5, "conductivity_by_axis_within_one_100_nm_grain_W_per_m_K": {"a": 3.1, "b": 2.1, "c": 2.3}, "frequency_below_which_heat_is_carried_in_100_nm_grains_cm-1": {"50%": 38, "90%": 95}, "percent_of_heat_by_the_lowest_three_branches_in_100_nm_grains": 61, "lattice_thermal_diffusivity_mm2_per_s": 3.5, "isochoric_heat_capacity_MJ_per_m3_K": 1.43, "heat_carriers": {"median_free_path_nm": 120, "median_speed_km_per_s": 1.9, "median_lifetime_ps": 67, "percent_of_heat_capacity_that_carries_half_the_heat": 0.74}, "frequency_below_which_heat_is_carried_cm-1": {"50%": 28, "90%": 69}, "percent_of_heat_by_frequency_cm-1": {"0 to 10": 6, "10 to 20": 24, "20 to 30": 26, "30 to 40": 17, "40 to 50": 9, "50 to 60": 4, "60 to 70": 4, "70 to 80": 3, "80 to 90": 2, "90 to 100": 1, "over 100": 4}, "percent_of_heat_by_branch": {"1": 24, "2": 30, "3": 24, "4": 6, "5": 4, "6": 3, "7 to 18": 9}, "modes_that_carry_the_most_heat": [{"branch": 3, "at": "q = (1/17, 0, 1/13)", "equivalent_wavevectors": 4, "frequency_cm-1": 27, "speed_km_per_s": 4.1, "lifetime_ps": 110, "percent_of_heat": 2.7}, {"branch": 3, "at": "q = (0, 0, 1/13)", "equivalent_wavevectors": 2, "frequency_cm-1": 15, "speed_km_per_s": 3.6, "lifetime_ps": 260, "percent_of_heat": 2.6}, {"branch": 3, "at": "q = (1/17, 0, 0)", "equivalent_wavevectors": 2, "frequency_cm-1": 18, "speed_km_per_s": 3.8, "lifetime_ps": 200, "percent_of_heat": 2.5}, {"branch": 3, "at": "q = (0, 1/5, 0)", "equivalent_wavevectors": 2, "frequency_cm-1": 20, "speed_km_per_s": 3.8, "lifetime_ps": 170, "percent_of_heat": 2.4}, {"branch": 3, "at": "q = (1/17, 1/5, 1/13)", "equivalent_wavevectors": 8, "frequency_cm-1": 30, "speed_km_per_s": 3.5, "lifetime_ps": 68, "percent_of_heat": 2.3}, {"branch": 3, "at": "q = (1/17, 1/5, 0)", "equivalent_wavevectors": 4, "frequency_cm-1": 25, "speed_km_per_s": 3.5, "lifetime_ps": 120, "percent_of_heat": 2.2}, {"branch": 2, "at": "q = (0, 0, 1/13)", "equivalent_wavevectors": 2, "frequency_cm-1": 9, "speed_km_per_s": 2.1, "lifetime_ps": 630, "percent_of_heat": 2.0}, {"branch": 3, "at": "q = (0, 1/5, 1/13)", "equivalent_wavevectors": 4, "frequency_cm-1": 28, "speed_km_per_s": 4.0, "lifetime_ps": 80, "percent_of_heat": 2.0}], "heat_capacity_weighted_anharmonic_linewidth_percent_of_frequency": 1.8, "cubic_forces_at_classical_thermal_displacements_percent_of_harmonic": 24, "four_phonon_percent_of_heat_carrying_phonons_scattering": 21, "tunnelling_percent_of_conductivity": 2}, "structure": {"cell": {"a": 4.279, "b": 12.809, "c": 6.035}, "sites": [["Mg", "2a", 0, 0, 0], ["Cd", "4d", 0, 0.3343, 0.9967], ["Se", "2b", 0, 0.5, 0.7349], ["Se", "4d", 0, 0.1628, 0.7537]], "relaxed_in": "r²SCAN+rVV10", "starting_structure": "a calculated one from the Alexandria database"}, "ground_state": {"method": "r²SCAN+rVV10", "program": "dft", "energy_above_hull_meV_per_atom": 9, "magnetic_order": "none"}, "notes_on_the_results": {"notes": ["The conductivity would be 30% higher without four-phonon scattering, and 1% lower in the relaxation-time approximation.", "Our own correction for the longest sound waves, which phono3py's mesh samples poorly, gives 11% of the conductivity.", "Tunnelling isn't calculated again for the mean values without four-phonon scattering, with one isotope of each element and in grains, but is held at 0.08 W/(m K).", "By the fitted force constants, the lowest optical mode at Γ is 42 cm⁻¹, moving the atoms mostly along a, with 70% of its kinetic energy on Cd and 30% on Se (30% on Se2); and the lowest mode of the waves that double the cell, at the zone-boundary point q = (0, 0, 1) ≡ (0, 1, 0), is 28 cm⁻¹, moving the atoms mostly along a, with 63% of its kinetic energy on Cd and 37% on Se (37% on Se2). Under 40 cm⁻¹ the fit can be off by tens of cm⁻¹, and can hide a weak instability.", "A separate calculation of its harmonic spectrum, by frozen waves, found no imaginary mode at its own wavevectors."]}, "run_times": {"this_property": ["Drawing of randomly displaced supercells: 1 s on 4 vCPUs (AMD EPYC).", "r²SCAN+rVV10 single point, 174 runs: from 6 s to 30 s (both of those: 24 atoms, 12 k-points) on 16 vCPUs, summing to 34 min.", "r²SCAN+rVV10 single point, 74 runs: from 10 s (18 atoms, 12 k-points) to 23 s (18 atoms, 18 k-points) on 4 vCPUs (AMD EPYC), summing to 20 min.", "r²SCAN DFPT permittivity and Born charges with their ground state (6 atoms, 120 k-points, further k-points of its own for the field's response): 24 s on 16 vCPUs (AMD EPYC).", "phono3py and FourPhonon, phonon Boltzmann transport with three-phonon scattering and randomly sampled four-phonon processes, after a fit of force constants to given forces (6 atoms, 2,210 three-phonon q-points): 5.7 min on 16 vCPUs (Intel Xeon).", "Together these used 12 vCPU-hours."]}}